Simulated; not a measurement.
{"formula": "Ti4InC3", "space_group": "P6_3/mmc", "property": "orbital make-up of the electronic states", "method": {"name": "r²SCAN, with Löwdin's projections of the states", "program": "our DFT code", "known_error": "In our tests on 61 crystals, our DFT code and VASP agreed within 0.05 eV on a centre and 1 point on a share nine times in ten, but another choice of orbitals often changes a share by 10 to 60% of itself, and typically moves a centre by 0.1 eV, or by 0.3 for an early metal's d and 0.7 for a metal's p."}, "notes": ["Our DFT code projects the states on free atoms' orbitals, made orthogonal by Löwdin's method, and our own script averages over energy, so counts and shares are approximate.", "A shell's centre is the mean energy of the middle 80% of its filled states, over all its element's atoms, and its marks are the means around their 10% and 90% points. Its count includes its share of the bonds, so a formally empty shell has one too.", "Energies are from the Fermi level, and states are counted down to −17 eV. A shell may have gaps between its marks, so its centre is a mean and needn't be a level. Weight in a distant band can pull a mark far out, and the centre too.", "Densities of states are of both spins, and are converged to about 5%, except beside narrow peaks and in dips. Those at the Fermi level are averaged over about 0.1 eV, so beside a steep edge they take in its tail.", "The rest of the states lies in shells that aren't named, such as most elements' outer s, or in no orbital, as between the atoms. Most metals' empty p shells aren't projected on, so their neighbours' counts and shares take in part of that weight.", "These states are calculated without spin–orbit coupling, which would split In 5p."], "structure": {"cell": {"a": 3.11, "c": 24.022}, "sites": [["Ti", "4e", 0, 0, 0.1484], ["Ti", "4f", "1/3", "2/3", 0.0494], ["In", "2c", "1/3", "2/3", 0.25], ["C", "2a", 0, 0, 0], ["C", "4f", "1/3", "2/3", 0.6058]], "relaxed_in": "r²SCAN", "starting_structure": "a calculated one from the Open Quantum Materials Database"}, "values": {"filled_shells": {"Ti 3d": {"electrons_per_atom": 2.8, "centre_eV": -2.81, "lower_mark_eV": null, "upper_mark_eV": -0.7}, "In 5s": {"electrons_per_atom": 1.2, "centre_eV": -5.49, "lower_mark_eV": -8.6, "upper_mark_eV": -1.9}, "In 5p": {"electrons_per_atom": 2.3, "centre_eV": -2.9, "lower_mark_eV": null, "upper_mark_eV": -0.9}, "C 2p": {"electrons_per_atom": 3.4, "centre_eV": -3.35, "lower_mark_eV": -4.9, "upper_mark_eV": -2.0}}, "states_at_the_fermi_level_per_eV_per_atom": 0.26, "mean_states_per_eV_per_atom_in_ranges_from_the_fermi_level": {"−1.5 to 0 eV": 0.36, "−0.3 to 0 eV": 0.27, "0 to 0.3 eV": 0.25, "0 to 1.5 eV": 0.43}, "shares_at_the_fermi_level_percent": {"Ti 3d": 84, "In 5p": 7, "C 2p": 4, "In 5s": 2, "the rest": 3}, "states_at_the_fermi_level_per_eV_per_atom_of_its_element": {"Ti 3d": 0.44, "In 5s": 0.032, "In 5p": 0.14, "C 2p": 0.031}}, "ground_state": {"method": "r²SCAN", "program": "our DFT code", "energy_above_hull_meV_per_atom": 1, "magnetic_order": "none"}, "notes_on_the_results": {"notes": ["Part of Ti 3d lies far down, among the s bands, which pull its lower mark down to −7.5 eV, so that isn't given as a value.", "Part of In 5p lies far down, among the s bands, which pull its lower mark down to −7.3 eV, so that isn't given as a value.", "Within 1.5 eV of the Fermi level the density of states, per eV and atom and averaged over about 0.1 eV, is highest (0.64) at +1.35 eV. Within 1.5 eV of the Fermi level it is lowest (0.21) at −0.80 eV."]}, "run_times": {"this_property": ["Our DFT code, r²SCAN single point with density of states (16 atoms, 507 k-points, 1,728-point k-mesh for the density of states): 17 s on 16 vCPUs (AMD EPYC)."]}}